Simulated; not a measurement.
{"formula": "Ba6PtAu5", "space_group": "Cmmm", "property": "Mössbauer parameters", "of": {"nucleus": "197Au"}, "method": {"name": "r²SCAN", "program": "dft", "known_error": "Those of linear gold(I) were 11 to 38% too small, and those of square-planar gold(III) up to 1.9 mm/s off, most of all where the measured one is near zero."}, "notes": ["Spin–orbit coupling is left out, which can move the gradients at and beside Pt and Au. In our tests it moved some heavy elements' by next to nothing, and Bi's in Bi₂Se₃ by over half.", "The line was fitted to shifts from −1.47 to +2.45 mm/s, so one outside that range may be further off."], "caution": "Some of these results are doubtful; see the notes after them.", "structure": {"cell": {"a": 5.594, "b": 16.784, "c": 7.916}, "sites": [["Ba", "4k", 0, 0, 0.2406], ["Ba", "8n", 0, 0.3376, 0.2471], ["Pt", "2b", 0.5, 0, 0], ["Au", "2c", 0.5, 0, 0.5], ["Au", "4i", 0, 0.1714, 0], ["Au", "4j", 0, 0.1665, 0.5]], "relaxed_in": "r²SCAN", "starting_structure": "a calculated one from the Alexandria database"}, "values": {"sites": {"Au1": {"isomer_shift_mm_per_s": null, "quadrupole_splitting_mm_per_s": -0.52, "Vzz_1e21_V_per_m2": -4.84, "asymmetry": 0.36, "Vzz_axis": "along a"}, "Au2": {"isomer_shift_mm_per_s": null, "quadrupole_splitting_mm_per_s": -0.28}, "Au3": {"isomer_shift_mm_per_s": null, "quadrupole_splitting_mm_per_s": 0.19}}}, "ground_state": {"method": "r²SCAN", "program": "dft", "energy_above_hull_meV_per_atom": 32, "magnetic_order": "none"}, "notes_on_the_results": {"notes": ["The parameters are for atoms at rest. Velocities are for the γ ray of 77.3 keV. The splitting has the sign of eQVzz, for the ground level's tabulated quadrupole moment Q of +547 mb (Stone, IAEA, INDC(NDS)-0833, 2021). A site's number counts its element's sites in the structure's order.", "At Au1 the isomer shift comes out as +7.68 mm/s.", "At Au1, a coarser mesh of k-points changes the quadrupole splitting by 0.04 mm/s.", "At Au2 the isomer shift comes out as +7.65 mm/s.", "At Au2, a coarser mesh of k-points changes the quadrupole splitting by 0.10 mm/s.", "So its gradient, in 10²¹ V/m², isn't given as a value: Vzz = −2.62 along c and η = 0.13.", "At Au3 the isomer shift comes out as +7.37 mm/s.", "At Au3, a coarser mesh of k-points changes the quadrupole splitting by 0.11 mm/s.", "So its gradient, in 10²¹ V/m², isn't given as a value: Vzz = +1.70 along a and η = 0.62.", "By Löwdin's projections in the DFT code, Au1's d orbitals hold 9.72 electrons, and dxy + dx²−y² − (dxz + dyz)/2 − dz² is −0.01, with z along the axis of Vzz; Au2's d orbitals hold 9.72 electrons, and dxy + dx²−y² − (dxz + dyz)/2 − dz² is 0.00, with z along the axis of Vzz; Au3's d orbitals hold 9.72 electrons, and dxy + dx²−y² − (dxz + dyz)/2 − dz² is 0.00, with z along the axis of Vzz. These counts move charge from anions to cations, so they compare only between sites with like neighbours, and to about 0.03 electron. A positive imbalance makes Vzz more positive, but uneven p orbitals, which aren't counted, often outweigh it.", "The isomer shift is against a source in Pt, from the density at the nucleus by a straight line that is fitted to the measured shifts of 12 sites. It misses those by nearly a fifth of their range, so the shift isn't given as a value."]}, "run_times": {"this_property": ["r²SCAN single point with electric field gradients (12 atoms, 540 k-points): 1.9 min on 4 vCPUs (Intel Xeon).", "r²SCAN single point with electric field gradients on a coarser k-mesh as a check (12 atoms, 300 k-points): 84 s on 4 vCPUs (Intel Xeon).", "r²SCAN single point (12 atoms, 300 k-points): 11 s on 16 vCPUs (AMD EPYC).", "Together these used 16 vCPU-minutes."]}}